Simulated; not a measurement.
{"formula": "CaMg(AsO4)F", "space_group": "C2/c", "property": "Seebeck coefficient against doping and temperature", "of": {"carriers": "electrons"}, "method": {"name": "Boltzmann equation at a constant relaxation time, on HSE06's bands with spin–orbit coupling, as our own script fitted them to its levels and r²SCAN's", "program": "The DFT code and BoltzTraP2 26.3.1", "known_error": "In our only tests with gaps over 1 eV in r²SCAN, on three oxides and TiCoSb, whose gaps reach 2.2 eV, it fell short of all 14 measured coefficients, typically by a third."}, "notes": ["BoltzTraP2 interpolated the bands from 152 k-points that symmetry leaves distinct, and misses further points near the edges by about 1 meV.", "Each mass is that of one parabolic band with as many electrons and the same conductivity or Seebeck coefficient.", "The values without an axis are for grains of all orientations side by side. In so low a symmetry the axes are the conductivity's principal ones, which are found anew at each doping and temperature.", "While one sign of carrier conducts, the coefficient depends on how the relaxation time changes with energy, and not on its length. The second set of values has scattering in proportion to the density of states, which in doped crystals missed measurements by more, nearly always falling short, and sometimes had the wrong sign.", "The highest power factor is sought among the dopings of 10¹⁷ to 10²¹ per cm³ that give the coefficient the carriers' own sign, and leave the Fermi level within 0.5 eV of the gap.", "Doping only moves the Fermi level in the static crystal's bands, which is crude at 10²¹ per cm³. Phonon drag and polarons are left out, and whether the crystal can be so doped or so heated isn't calculated.", "The remaining notes are on the crystal's structure and ground state.", "The gap in r²SCAN is typically 20 to 30% too narrow, by our tests."], "caution": "Some of these results are doubtful; see the notes after them.", "values": {"net_doping_per_cm3": [1e+18, 1e+19, 1e+20, 1e+21], "seebeck_coefficient_microvolt_per_K": {"300 K": [-397, -207, -66, null], "600 K": [-488, -292, -120, null], "900 K": [-541, -344, -161, null]}, "seebeck_coefficient_with_scattering_by_density_of_states_microvolt_per_K": {"300 K": [-348, -164, -41, null], "600 K": [-438, -245, -82, null], "900 K": [-490, -294, -117, null]}, "seebeck_coefficient_by_axis_microvolt_per_K": {"best conducting": {"300 K": [-397, -207, -66, null], "600 K": [-488, -292, -120, null], "900 K": [-541, -345, -162, null]}, "second": {"300 K": [-397, -207, -66, null], "600 K": [-488, -292, -120, null], "900 K": [-541, -345, -162, null]}, "third": {"300 K": [-397, -207, -65, null], "600 K": [-487, -292, -120, null], "900 K": [-541, -344, -161, null]}}, "conductivity_over_relaxation_time_1e18_per_ohm_m_s": {"300 K": [0.059, 0.58, 5.5, null], "600 K": [0.057, 0.56, 5.4, null], "900 K": [0.055, 0.55, 5.3, null]}, "conductivity_over_relaxation_time_by_axis_1e18_per_ohm_m_s": {"best conducting": {"300 K": [0.062, 0.62, 5.9, null], "600 K": [0.06, 0.6, 5.8, null], "900 K": [0.058, 0.58, 5.6, null]}, "second": {"300 K": [0.059, 0.59, 5.6, null], "600 K": [0.057, 0.57, 5.5, null], "900 K": [0.056, 0.55, 5.4, null]}, "third": {"300 K": [0.054, 0.54, 5.1, null], "600 K": [0.052, 0.52, 5.0, null], "900 K": [0.05, 0.5, 4.8, null]}}, "fermi_level_above_the_conduction_band_bottom_eV": {"300 K": [-0.05, 0.02, 0.16, null], "600 K": [-0.16, -0.04, 0.14, null], "900 K": [-0.29, -0.11, 0.12, null]}, "conductivity_mass_in_electron_masses": {"300 K": [0.48, 0.48, 0.51, null], "600 K": [0.5, 0.5, 0.52, null], "900 K": [0.51, 0.52, 0.53, null]}, "seebeck_mass_in_electron_masses": {"300 K": [0.47, 0.47, 0.48, null], "600 K": [0.48, 0.48, 0.48, null], "900 K": [0.48, 0.48, 0.49, null]}, "highest_power_factor_over_relaxation_time_1e10_W_per_m_K2_s": {"300 K": 2.8, "600 K": 7.8, "900 K": 14}, "doping_at_that_power_factor_per_cm3": {"300 K": 3e+19, "600 K": 8e+19, "900 K": 1e+20}, "seebeck_coefficient_at_that_power_factor_microvolt_per_K": {"300 K": -130, "600 K": -134, "900 K": -138}, "gap_of_these_bands_eV": 6.32}, "structure": {"cell": {"a": 6.698, "b": 8.944, "c": 7.066, "beta": 113.42}, "sites": [["Ca", "4e", 0, 0.3322, 0.25], ["Mg", "4a", 0, 0, 0], ["As", "4e", 0, 0.6787, 0.25], ["O", "8f", 0.1133, 0.2152, 0.6203], ["O", "8f", 0.179, 0.438, 0.9231], ["F", "4e", 0, 0.0818, 0.25]], "relaxed_in": "r²SCAN", "starting_structure": "a calculated one from the Materials Project"}, "ground_state": {"method": "r²SCAN", "program": "dft", "energy_above_hull_meV_per_atom": 0, "magnetic_order": "none"}, "notes_on_the_results": {"notes": ["The bands are r²SCAN's, corrected by a fit to HSE06's own levels at 40 k-points. Near the edges the fit misses a point that is left out of it by about 2 meV, on average.", "The bands have a gap of 6.32 eV, against a gap of 5.11 eV in r²SCAN with spin–orbit coupling.", "Within 0.3 eV of their bottom, the conduction bands have minima at Γ (one valley).", "A null Seebeck coefficient at one doping is where the Fermi level would lie over 0.5 eV beyond the gap, which wasn't calculated.", "The remaining notes are on the crystal's structure and ground state.", "The crystal's relaxation began in space group Cc with 16 atoms in the primitive cell, and ended within 0.03 Å of the higher symmetry of space group C2/c."]}, "run_times": {"this_property": ["r²SCAN+SOC single point with band energies, 4 runs (16 atoms, 48 k-points): from 13 s (bands at 10 k-points) to 37 s (bands at 72 k-points) on 16 vCPUs (AMD EPYC), summing to 1.7 min.", "Gaussian-process model of a hybrid's correction to the bands, 3 runs: 1 to 3 s each on 4 vCPUs (AMD EPYC), summing to 6 s.", "HSE06+SOC single point with band energies, 2 runs (16 atoms, 3×3×3 k-mesh, light settings): 1.7 min (bands at 12 k-points) and 1.8 min (bands at 18 k-points) on 16 vCPUs (AMD EPYC).", "BoltzTraP2, band interpolation and Boltzmann transport (16 atoms, 11 bands, 152 irreducible k-points): 8 s on 4 vCPUs (AMD EPYC).", "BoltzTraP2, band interpolation and search for valleys (16 atoms, 11 bands, 152 irreducible k-points): 4 s on 4 vCPUs (AMD EPYC).", "Together these used 85 vCPU-minutes."]}}